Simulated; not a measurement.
{"formula": "Sc2ZrCo", "space_group": "Cmcm", "property": "relaxed structure and formation energy", "method": {"name": "r²SCAN", "program": "dft", "known_error": "On alloys and other crystals with few anions or none in our tests, it missed measured formation enthalpies by 0.05 eV per atom and volumes by 1.5% on average. Its competing phases and elements may have used any of our builds. Put on one zero, their energies agreed within 0.13 meV per atom in nine of ten, but about one magnetic run in fifty ended in another state."}, "notes": ["A learned potential took the relaxation's first steps, and DFT finished it. No distortion of lower symmetry was looked for, except any that an order of spins or orbitals brings, so the crystal may be unstable against one.", "The hull is built from a list of measured and predicted phases of these elements, in the same method. Most of those were relaxed by a learned potential and then loosely by DFT, which in a few left the potential's cell as it was.", "In our tests the cohesive energies of 22 transition metals missed by 0.4 eV per atom on average, and a compound carries its elements' errors in proportion.", "The states at the Fermi level are averaged over about 0.1 eV.", "The formation energy is relative to hcp Sc (ferromagnetic in r²SCAN, unlike the real metal; the moments lower that metal by about 40 meV per Sc atom), ω-Zr (lower in r²SCAN than its usual form) and ferromagnetic fcc Co (lower in r²SCAN than its usual form).", "r²SCAN puts the magnetic metals Cr, Fe and Co too low in energy beside many of their compounds, so one that has been made can seem unstable, most of all where that element is among its competing phases. In our tests, the formation energies of CoSb, Co₂P, Zr₂Co, HfCo₂, FeGe, FeSi and Cr₃Si lay about 0.1 to 0.2 eV per atom above measured ones, but those of Pt's alloys with Cr or Fe (CrPt₃, FePt, FePt₃ and Fe₃Pt) lay about as far below.", "This is the lowest state found from ten collinear starts."], "structure": {"cell": {"a": 3.302, "b": 10.996, "c": 8.872}, "sites": [["Sc", "8f", 0, 0.1386, 0.071], ["Zr", "4c", 0, 0.4255, 0.25], ["Co", "4c", 0, 0.7553, 0.25]], "relaxed_in": "r²SCAN", "before_relaxation": {"source": "a calculated one from the Alexandria database", "space_group": "Cmcm", "cell": {"a": 3.313, "b": 10.996, "c": 8.802}, "sites": [["Sc", "8f", 0, 0.137, 0.0683], ["Zr", "4c", 0, 0.4273, 0.25], ["Co", "4c", 0, 0.7507, 0.25]]}}, "values": {"formation_energy_eV_per_atom": -0.123, "energy_above_hull_meV_per_atom": 52, "cohesive_energy_eV_per_atom": 4.74, "band_gap_eV": 0.0, "states_at_fermi_level_per_eV_per_atom": 0.81, "unenhanced_sommerfeld_coefficient_mJ_per_K2_per_mol_of_atoms": 1.91, "density_g_per_cm3": 4.95, "volume_Å3_per_atom": 20.13, "magnetic_order": "none", "dimensions_of_bonding": 3, "is_polar": false, "nearest_neighbours_Å": {"Zr–Co": 2.5, "Sc–Co": 2.63}, "neighbours": {"Sc": "3 Co (2 at 2.63 and 1 at 3.08 Å, the nearest two 78° apart), 6 Sc (1 at 3.18, 2 at 3.21 and 3 at 3.30 Å) and 4 Zr (2 at 3.28 and 2 at 3.37 Å)", "Zr": "2 Co at 2.50 Å (83° apart), 8 Sc (4 at 3.28 and 4 at 3.37 Å) and 2 Zr at 3.30 Å", "Co": "2 Zr at 2.50 Å and 6 Sc (4 at 2.63 and 2 at 3.08 Å)"}, "shortest_distances_of_other_pairs_Å": {"Co–Co": 3.3}, "lowest_mixture_of_other_formulas": [{"formula": "ScZrCo2", "space_group": "Fm-3m", "share_of_atoms": 0.5, "formation_energy_eV_per_atom": -0.344, "structure_is_from": "the Materials Project"}, {"formula": "Sc", "share_of_atoms": 0.359}, {"formula": "ScZr8", "space_group": "P6/mmm", "share_of_atoms": 0.141, "formation_energy_eV_per_atom": -0.02, "structure_is_by_analogy": true}], "energy_above_that_mixture_meV_per_atom": 52}, "notes_on_the_results": {"notes": ["Another structure of this formula, one from Alexandria in space group Pnma, lies 2 meV per atom below the crystal, which counts as a tie, and has nearly the same volume."]}, "run_times": {"relaxation_and_ground_state": ["The learned potential PET-OMat, first guess at the structure, which DFT may not use (8 atoms): 9 s on 4 vCPUs (AMD EPYC).", "r²SCAN single point, 10 runs (8 atoms): from 11 s (324 k-points, light settings) to 62 s (288 k-points, spin-polarised, light settings) on 4 vCPUs (AMD EPYC), summing to 4.2 min.", "r²SCAN single point, 8 runs (16 atoms, spin-polarised): from 22 s (144 k-points, light settings) to 59 s (160 k-points, light settings) on 16 vCPUs (AMD EPYC), summing to 4.7 min.", "r²SCAN relaxation (8 atoms, 288 k-points, 6 steps): 9 s on 16 vCPUs (AMD EPYC).", "r²SCAN single point with band energies (8 atoms, 288 k-points, bands at 238 k-points): 10 s on 16 vCPUs (AMD EPYC).", "Together these used 97 vCPU-minutes."]}}